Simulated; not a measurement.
{"formula": "MgFe2O4", "space_group": "Imma", "property": "the thermal expansion, the Grüneisen parameter, and the volume and bulk modulus when warm", "method": {"name": "quasi-harmonic phonons, starting from the crystal as relaxed in r²SCAN+U (U = 2.5 eV on Fe)", "program": "The DFT code; the learned potential PET-OMat", "settings": {"functional": "r2SCAN+U", "axes": false}, "run_in": "r²SCAN+U", "by_quantity": ["bulk modulus: r²SCAN+U, Reuss's bound at 300 K", "Grüneisen parameter: r²SCAN+U, quasi-harmonic to first order, at 300 K", "heat capacity: r²SCAN+U, quasi-harmonic to first order, at constant pressure, with the electrons' part, if any, at 300 K", "linear thermal expansion: r²SCAN+U, quasi-harmonic to first order, at 300 K; a mean over directions", "mean linear thermal expansion: r²SCAN+U, quasi-harmonic to first order; a mean over directions"], "in_general": "Phonons at a few wavevectors are calculated with the crystal pulled and pushed, after relaxing it in the chosen functional. Grüneisen's relation gives the expansion, at the volume of 0 K. Further anharmonicity and magnetic disorder are left out. For 50 simple crystals at 300 K, PBEsol and r²SCAN were typically 5–10% off measurement, and one time in ten a quarter off (Adachi, 2009; Corruccini and Gniewek, 1961; others). The DFT code gives the forces and stresses. Our own scripts take the compliance and the phonons by finite differences, and sum over the modes. Learned potentials, on structures that they relaxed, usually guide the choice of wavevectors and swelling.", "caveats": ["Learned potentials only chose its wavevectors and screened its stability.", "This first-order formula was chosen here over the full quasi-harmonic one because it matched measured expansions better, and this crystal may have been among those compared.", "The real crystal is a cubic spinel that is mostly inverse, with Mg and Fe mixed on the octahedral sites. This is an ordered model of the wholly inverse one, in Imma, whose a and b axes lie at 45° to the cube's."]}, "structure": {"cell": {"a": 5.928, "b": 5.93, "c": 8.367}, "sites": [["Mg", "4a", 0, 0, 0], ["Fe", "4c", 0.25, 0.25, 0.25], ["Fe", "4e", 0, 0.25, 0.6194], ["O", "8h", 0, 0.0133, 0.2483], ["O", "8i", 0.2406, 0.25, 0.0117]], "relaxed_in": "r²SCAN+U (U = 2.5 eV on Fe)", "starting_structure": "a guess, made by putting its elements into the structure of NiFe2O4 from the Materials Project"}, "values": {"mean_linear_thermal_expansion_at_300_K_by_r²SCAN+U_in_10⁻⁶/K": 6.5, "mean_linear_thermal_expansion_from_300_to_1000_K_by_r²SCAN+U_in_10⁻⁶/K": 8.2, "mean_Grüneisen_parameter_at_300_K_by_r²SCAN+U": 1.19, "thermal_pressure_coefficient_at_300_K_by_r²SCAN+U_in_MPa/K": 3.5, "Reuss_bulk_modulus_at_300_K_by_r²SCAN+U_in_GPa": "177.1 (and 183.9 at 0 K without vibrations)", "heat_capacity_at_constant_pressure_at_300_K_by_r²SCAN+U_in_J/(K·mol_of_atoms)": 18.9, "volume_at_300_K_with_vibrations_by_r²SCAN+U_in_Å³_per_atom": "10.62 (and 10.50 without them)", "mean_linear_thermal_expansion_at_300_K_in_the_full_quasi-harmonic_approximation_by_r²SCAN+U_in_10⁻⁶/K": 6.7, "share_of_the_positive_part_of_the_expansion_at_300_K_that_modes_with_a_negative_Grüneisen_parameter_cancel_by_r²SCAN+U_in_%": 2}, "notes_on_the_results": {"notes": ["Thermal expansion, quasi-harmonic to first order, in the DFT code with r²SCAN+U. The phonons are frozen waves at one special wavevector, in a supercell of 28 atoms, with the crystal pulled and pushed by up to 0.8%. The wavevectors were chosen by the learned potential PET-OMat, which gives 7.4 × 10⁻⁶/K for the mean coefficient, on a structure that the potential relaxed and DFT didn't. In our tests such a set typically missed a denser one's mean coefficient by 1%, and one time in ten by 4%.", "At 300 K the mean linear coefficient is 6.5 × 10⁻⁶/K. The mean coefficient is 1.4 at 100 K, 4.6 at 200 K, 7.5 at 400 K, 8.0 at 500 K, 8.6 at 700 K, 8.8 at 1000 K and 9.0 at 1300 K, and averages 8.2 from 300 to 1000 K. The modes and the stiffness are kept as at 0 K, so a real crystal's coefficient usually rises further when hot.", "At 300 K the coefficient is the mean Grüneisen parameter, 1.19, times the heat capacity, 2.95 J/(K cm³), over three times the bulk modulus, 178.8 GPa by Reuss's bound, all at the volume that zero-point motion gives at 0 K. The first two multiply to the thermal pressure coefficient, by which the pressure rises at fixed volume: 3.50 MPa/K. The full quasi-harmonic approximation, which lets the crystal soften as it swells and here, as a simplification, takes each frequency as a straight line in the strain, gives 6.7 × 10⁻⁶/K, and in insulators tends to overshoot.", "The lowest third of the modes, at 214 cm⁻¹ on average and with 64% of their kinetic energy on Fe, have a Grüneisen parameter of 0.69, and add 1.5 × 10⁻⁶/K to the mean coefficient. For the middle third (375 cm⁻¹, 68% on O) those are 1.47 and 2.7, and for the highest (547 cm⁻¹, 84% on O) 1.60 and 2.3. In our test, a finer set of wavevectors typically moved such a parameter by under 0.1, but by up to 0.4, and a frequency by up to 6%. Modes with a negative Grüneisen parameter cancel 2% of what the rest adds.", "Zero-point motion changes the static crystal's volume by +0.82%, and warming to 300 K by a further +0.27%, which makes 10.62 Å³ per atom. That takes the bulk modulus from the static crystal's 183.9 GPa to 177.1. The heat capacity at 300 K is 18.8 J/(K·mol of atoms) at constant volume, and 18.9 at constant pressure.", "The calculated modes' frequencies follow, in cm⁻¹ at the volume of 0 K, with each one's Grüneisen parameter under an even pressure in brackets. At the zone-boundary point q = (0, 0, 1): 133 (0.77), 138 (−0.19), 159 (−0.06), 173 (−0.57), 173 (2.01), 190 (0.55), 205 (1.02), 205 (0.67), 229 (0.67), 238 (0.70), 257 (1.29), 286 (1.07), 299 (1.16), 313 (0.74), 315 (1.46), 318 (1.35), 320 (2.07), 331 (1.14), 334 (1.33), 358 (1.52), 375 (2.10), 383 (1.39), 402 (1.36), 404 (1.18), 409 (1.42), 429 (1.23), 436 (1.98), 436 (0.96), 437 (1.03), 456 (1.60), 471 (1.42), 482 (1.46), 487 (1.57), 506 (1.56), 523 (2.05), 523 (2.44), 543 (2.04), 591 (1.48), 641 (1.57), 646 (1.46), 657 (1.39), 703 (1.27). Here q is in the reciprocal axes of the conventional cell.", "In DFT the crystal is stable at the wavevectors that were calculated, near the volume that zero-point motion gives it, and hasn't been tested elsewhere. It is stable throughout the zone in the learned potential PET-OMat, on a structure that the potential relaxed and DFT didn't. Left out are defects, melting and other changes of phase, and any anharmonicity beyond the modes' shift with strain. The spins keep their order at 0 K, so what its loss does to the volume, which makes Invar and other magnets shrink, is left out too."], "on_the_method": {"caveats": ["The wavevectors were chosen by the learned potential PET-OMat, which gives 7.4 × 10⁻⁶/K for the mean coefficient, on a structure that the potential relaxed and DFT didn't. In our tests such a set typically missed a denser one's mean coefficient by 1%, and one time in ten by 4%.", "For the middle third (375 cm⁻¹, 68% on O) those are 1.47 and 2.7, and for the highest (547 cm⁻¹, 84% on O) 1.60 and 2.3. In our test, a finer set of wavevectors typically moved such a parameter by under 0.1, but by up to 0.4, and a frequency by up to 6%."]}}, "run_times": {"this_calculation": ["The learned potential PET-OMat, relaxation, and quasi-harmonic phonons in supercells (14-atom unit cell): 61 s on 4 vCPUs (AMD EPYC).", "r²SCAN+U single point, 4 runs (14 atoms, 144 k-points, spin-polarised): 11 to 14 s each on 4 vCPUs (AMD EPYC), summing to 49 s.", "r²SCAN+U single point, 30 runs (spin-polarised): from 11 s (14 atoms, 144 k-points) to 2.3 min (28 atoms, 72 k-points) on 16 vCPUs, summing to 19 min.", "Together these used 5.1 vCPU-hours."]}}